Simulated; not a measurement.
{"formula": "LaCuZn11", "space_group": "C2/m", "property": "electric field gradients and quadrupole couplings", "method": {"name": "r²SCAN", "program": "dft", "known_error": "In our tests on 74 crystals, 83 quadrupole couplings of various elements lay typically 10% from the measured ones, and within 25% four times in five, though small ones can be far off."}, "notes": ["The gradients are for atoms at rest. Vzz is the tensor's principal value of largest size. A coupling is the size of eQVzz/h, for the isotope's tabulated quadrupole moment Q (Stone, IAEA, INDC(NDS)-0833, 2021). A site's number counts its element's sites in the structure's order.", "At La, Zn1, Zn2, Zn3 and Zn4, a coarser mesh of k-points may change the gradient by up to a quarter, or by 0.04 × 10²¹ V/m² where it is small."], "caution": "Some of these results are doubtful; see the notes after them.", "values": {"sites": {"La": {"Vzz_1e21_V_per_m2": 5.5, "asymmetry": 0.41, "isotope": "139La", "quadrupole_coupling_size_MHz": 27.4, "highest_NQR_line_MHz": 5.76}, "Cu": {"Vzz_1e21_V_per_m2": -1.13, "asymmetry": 0.23, "Vzz_axis": "at 71° to its shortest bond (to Zn)", "isotope": "63Cu", "quadrupole_coupling_size_MHz": 6.02, "highest_NQR_line_MHz": 3.03}, "Zn1": {"Vzz_1e21_V_per_m2": 2.17, "asymmetry": 0.78, "isotope": "67Zn", "quadrupole_coupling_size_MHz": 6.39, "highest_NQR_line_MHz": 1.75}, "Zn2": {"Vzz_1e21_V_per_m2": -1.59, "asymmetry": 0.93, "isotope": "67Zn", "quadrupole_coupling_size_MHz": 4.69, "highest_NQR_line_MHz": 1.25}, "Zn3": {"Vzz_1e21_V_per_m2": 1.96, "asymmetry": 0.4, "isotope": "67Zn", "quadrupole_coupling_size_MHz": 5.77, "highest_NQR_line_MHz": 1.68}, "Zn4": {"Vzz_1e21_V_per_m2": -3.27, "asymmetry": 0.74, "isotope": "67Zn", "quadrupole_coupling_size_MHz": 9.65, "highest_NQR_line_MHz": 2.66}}}, "structure": {"cell": {"a": 5.042, "b": 12.619, "c": 6.8, "beta": 111.55}, "sites": [["La", "2a", 0, 0, 0], ["Cu", "2d", 0, 0.5, 0.5], ["Zn", "2c", 0, 0, 0.5], ["Zn", "4e", 0.25, 0.25, 0], ["Zn", "8j", 0.1114, 0.3877, 0.2302], ["Zn", "8j", 0.1882, 0.1765, 0.3593]], "relaxed_in": "r²SCAN", "starting_structure": "a calculated one from the Alexandria database"}, "ground_state": {"method": "r²SCAN", "program": "dft", "energy_above_hull_meV_per_atom": 46, "magnetic_order": "none"}, "notes_on_the_results": {"notes": ["At Cu, a coarser mesh of k-points changes the gradient by 11%.", "By Löwdin's projections, Cu's d orbitals hold 9.81 electrons, and dxy + dx²−y² − (dxz + dyz)/2 − dz² is 0.00, with z along the axis of Vzz. These counts move charge from anions to cations, so they compare only between sites with like neighbours, and to about 0.03 electron. A positive imbalance makes Vzz more positive, but uneven p orbitals, which aren't counted, often outweigh it.", "Where the asymmetry is near 1, Vzz's sign and axis say little."]}, "run_times": {"this_property": ["r²SCAN single point with electric field gradients, 2 runs (13 atoms): 19 s (450 k-points) and 29 s (900 k-points) on 16 vCPUs (AMD EPYC).", "r²SCAN single point (13 atoms, 450 k-points): 29 s on 16 vCPUs (AMD EPYC).", "Together these used 21 vCPU-minutes."]}}